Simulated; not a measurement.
{"material": "amorphous Zr₀.₉Y₀.₁O₁.₉₅ on AlGaAs₂", "family": "amorphous insulators on silicon, germanium and other cubic channels", "design": {"channel": "AlGaAs2", "host": "Zr", "guest": "Y", "share": 0.1, "nitrogen": 0}, "what": "one cell of amorphous Zr₀.₉Y₀.₁O₁.₉₅", "formula": "Y4Zr31O68", "method": "Quenched from the melt with the learned potential PET-MAD, which also gave the vibrations, and relaxed with its cell in r²SCAN (our DFT code). The gap with vibrations is from one snapshot, so its difference from the gap at rest is noisy. A gap is at Γ. It passes over one filled level for every 20 anions, and up to as many empty ones that are spread over fewer than ten atoms. The optical permittivity is from r²SCAN in VASP.", "check_against_measurements": {"summary": "This method failed its check, against internal photoemission from one group on 12 channels and photoemission from seven groups on silicon. Between channels, a change in the insulator's conduction edge over the channel's valence edge was 0.68 eV off (root mean square), where 0.5 was allowed and predicting no change gives 0.70. A change of insulator was 0.69 eV off for electrons, against 0.64, and 0.87 for holes, against 0.92. Without silica, both were about twice as far off as predicting no change. Against internal photoemission, the conduction edges of insulators other than silica lay 0.5 eV too low on silicon, on average, and 0.5 eV too high on germanium. Barriers for holes were 0.7 eV too high on average, and Al₂O₃'s and HfO₂'s on silicon 0.9 to 2.3 eV too high. Nine of the alloy channels weren't compared, SiGe among them. The channel's gap, which the barrier for electrons subtracts, is unchecked, as are the density, the permittivity and the bonds.", "properties": {}}, "caveats": ["By our own rule, a cell is partly crystallised if its cations' strongest Bragg peak is over half a perfect crystal's. Glassy ones have 0.15 to 0.4 of it, and some lie between.", "The hybrid's gaps of these glasses can miss those of real films by about 2 eV either way. Silica's is 9.9 eV against a measured 8.9 (Afanas'ev and Stesmans, 2000)."], "quench_ps": 14.1, "partly_crystallised": false, "density_g_cm3": 5.409, "optical_permittivity_zz": 4.509, "gap_ev": {"r2scan": 4.256, "hse06": 5.336, "dielectric_dependent_pbe0": 5.835, "dielectric_dependent_pbe0_with_vibrations": 5.462}, "cations": {"Y": {"anions_around": 7.5, "median_bond_angstrom": 2.355}, "Zr": {"anions_around": 6.548, "median_bond_angstrom": 2.126}}, "largest_force_left_ev_angstrom": 0.048, "structure_from_learned_potential": {"lattice_angstrom": [[10.945, 0.0, 0.0], [0.0, 10.945, 0.0], [0.0, 0.0, 10.945]], "sites_fractional": [["Y", 0.4164, 0.1604, 0.4926], ["Zr", 0.5826, 0.1701, 0.1936], ["O", 0.05, 0.3467, 0.656], ["O", 0.8104, 0.7715, 0.2741], ["O", 0.0183, 0.4457, 0.206], ["O", 0.0635, 0.8394, 0.6076], ["O", 0.585, 0.8364, 0.6554], ["Zr", 0.1741, 0.0891, 0.9589], ["O", 0.3166, 0.1651, 0.8743], ["O", 0.0316, 0.6972, 0.3049], ["Y", 0.6777, 0.6306, 0.1392], ["O", 0.6965, 0.4657, 0.5461], ["Zr", 0.965, 0.1992, 0.7393], ["O", 0.3411, 0.2954, 0.6612], ["Zr", 0.5308, 0.5611, 0.8661], ["Zr", 0.6197, 0.6438, 0.5709], ["Zr", 0.4315, 0.9099, 0.7179], ["O", 0.5057, 0.5508, 0.2067], ["O", 0.7958, 0.9261, 0.467], ["O", 0.9255, 0.4314, 0.9505], ["Zr", 0.0804, 0.2701, 0.4886], ["O", 0.1631, 0.4718, 0.9547], ["Zr", 0.9567, 0.7687, 0.1449], ["O", 0.9258, 0.6303, 0.7792], ["O", 0.595, 0.1051, 0.5748], ["Zr", 0.6742, 0.8914, 0.3201], ["O", 0.7239, 0.046, 0.2016], ["O", 0.5373, 0.0246, 0.8313], ["O", 0.505, 0.0519, 0.328], ["O", 0.0283, 0.1416, 0.0763], ["O", 0.6179, 0.7167, 0.9556], ["Y", 0.3958, 0.6857, 0.3243], ["O", 0.0985, 0.2549, 0.8775], ["Zr", 0.0233, 0.5937, 0.9304], ["O", 0.2388, 0.0902, 0.3758], ["Zr", 0.2738, 0.7501, 0.9878], ["Zr", 0.0752, 0.0584, 0.2563], ["O", 0.42, 0.8236, 0.8812], ["O", 0.5881, 0.8227, 0.1713], ["O", 0.8084, 0.1236, 0.6703], ["O", 0.801, 0.6829, 0.5326], ["Zr", 0.347, 0.438, 0.1039], ["Zr", 0.0398, 0.8687, 0.797], ["O", 0.2391, 0.505, 0.7003], ["O", 0.2631, 0.543, 0.23], ["O", 0.6111, 0.2962, 0.7803], ["Zr", 0.3557, 0.9725, 0.2406], ["O", 0.2274, 0.3711, 0.4427], ["O", 0.2152, 0.0248, 0.1378], ["O", 0.5089, 0.3316, 0.493], ["O", 0.8467, 0.2752, 0.4926], ["O", 0.6843, 0.6247, 0.7552], ["Zr", 0.0443, 0.3341, 0.0637], ["O", 0.8408, 0.874, 0.7399], ["Zr", 0.1951, 0.9534, 0.5162], ["Zr", 0.3667, 0.4535, 0.5618], ["O", 0.6784, 0.2679, 0.3209], ["O", 0.1134, 0.6945, 0.0705], ["O", 0.4932, 0.5565, 0.4493], ["Zr", 0.501, 0.199, 0.8843], ["O", 0.4698, 0.0446, 0.0872], ["O", 0.6338, 0.2128, 0.0149], ["Zr", 0.7851, 0.7453, 0.8624], ["O", 0.9508, 0.9504, 0.1546], ["O", 0.8545, 0.6486, 0.0408], ["O", 0.007, 0.2118, 0.3196], ["O", 0.2966, 0.8107, 0.6298], ["O", 0.8512, 0.1758, 0.9004], ["Zr", 0.8407, 0.0788, 0.0557], ["Zr", 0.5572, 0.899, 0.9993], ["Zr", 0.7236, 0.9723, 0.6269], ["O", 0.4112, 0.3809, 0.9147], ["O", 0.1537, 0.7031, 0.8235], ["O", 0.8265, 0.351, 0.7375], ["O", 0.0371, 0.0449, 0.8274], ["O", 0.2281, 0.2973, 0.0993], ["O", 0.0476, 0.9307, 0.3874], ["O", 0.7366, 0.9295, 0.9715], ["O", 0.7424, 0.4928, 0.2785], ["O", 0.3064, 0.8637, 0.3829], ["O", 0.9832, 0.4318, 0.4283], ["Zr", 0.6955, 0.2756, 0.5979], ["Zr", 0.2466, 0.3509, 0.8144], ["Y", 0.89, 0.5015, 0.611], ["Zr", 0.9357, 0.7776, 0.4512], ["O", 0.575, 0.7727, 0.417], ["O", 0.4657, 0.3196, 0.2119], ["O", 0.0795, 0.1131, 0.5875], ["O", 0.8468, 0.2727, 0.1244], ["O", 0.4742, 0.56, 0.6853], ["O", 0.197, 0.9116, 0.9127], ["Zr", 0.8583, 0.3441, 0.3051], ["Zr", 0.182, 0.6677, 0.6349], ["O", 0.3848, 0.6002, 0.9826], ["O", 0.9556, 0.8092, 0.9425], ["Zr", 0.1181, 0.5357, 0.3522], ["O", 0.266, 0.6066, 0.4729], ["Zr", 0.7632, 0.3408, 0.9177], ["Zr", 0.5759, 0.4285, 0.3363], ["O", 0.038, 0.6272, 0.5261], ["O", 0.3347, 0.0346, 0.6178], ["O", 0.3515, 0.8116, 0.1431], ["O", 0.649, 0.4776, 0.9797]]}, "structure_after_r2scan": {"lattice_angstrom": [[10.976, 0.099, -0.184], [0.099, 11.11, -0.003], [-0.184, -0.003, 10.758]], "sites_fractional": [["Y", 0.4164, 0.164, 0.4864], ["Zr", 0.5751, 0.171, 0.183], ["O", 0.0759, 0.3332, 0.6638], ["O", 0.8098, 0.7814, 0.2718], ["O", 0.0088, 0.4507, 0.2051], ["O", 0.0623, 0.8387, 0.6037], ["O", 0.5836, 0.8465, 0.6529], ["Zr", 0.1703, 0.0848, 0.9564], ["O", 0.3032, 0.165, 0.8712], ["O", 0.0277, 0.7023, 0.3054], ["Y", 0.6801, 0.6364, 0.1496], ["O", 0.6948, 0.4732, 0.5547], ["Zr", 0.9658, 0.1987, 0.7368], ["O", 0.3816, 0.2982, 0.6958], ["Zr", 0.534, 0.5796, 0.871], ["Zr", 0.6221, 0.6471, 0.5689], ["Zr", 0.4287, 0.9103, 0.7172], ["O", 0.509, 0.5484, 0.2065], ["O", 0.7877, 0.9255, 0.4711], ["O", 0.9227, 0.4343, 0.9538], ["Zr", 0.1033, 0.2624, 0.4884], ["O", 0.161, 0.4665, 0.9539], ["Zr", 0.9557, 0.7756, 0.1416], ["O", 0.9191, 0.6272, 0.7796], ["O", 0.5928, 0.1141, 0.5876], ["Zr", 0.6656, 0.8981, 0.3199], ["O", 0.7166, 0.046, 0.194], ["O", 0.5223, 0.0298, 0.8345], ["O", 0.5074, 0.0471, 0.3319], ["O", 0.0255, 0.1415, 0.076], ["O", 0.6224, 0.7235, 0.9625], ["Y", 0.3921, 0.6791, 0.3242], ["O", 0.0895, 0.2529, 0.8856], ["Zr", 0.0188, 0.5914, 0.933], ["O", 0.2382, 0.0824, 0.3703], ["Zr", 0.2716, 0.7471, 0.9853], ["Zr", 0.0743, 0.058, 0.2528], ["O", 0.4233, 0.8186, 0.8817], ["O", 0.5828, 0.8263, 0.1705], ["O", 0.8159, 0.1274, 0.6528], ["O", 0.802, 0.6803, 0.5283], ["Zr", 0.3459, 0.4324, 0.106], ["Zr", 0.0381, 0.8672, 0.7931], ["O", 0.2441, 0.4982, 0.6991], ["O", 0.2606, 0.5408, 0.2321], ["O", 0.6211, 0.3116, 0.7775], ["Zr", 0.3555, 0.9652, 0.2413], ["O", 0.27, 0.3235, 0.4681], ["O", 0.211, 0.0153, 0.1343], ["O", 0.5226, 0.3287, 0.4966], ["O", 0.8458, 0.3018, 0.4926], ["O", 0.6802, 0.6387, 0.7568], ["Zr", 0.0423, 0.331, 0.0662], ["O", 0.842, 0.8746, 0.7368], ["Zr", 0.1946, 0.9489, 0.513], ["Zr", 0.3824, 0.4492, 0.5716], ["O", 0.6834, 0.2692, 0.307], ["O", 0.1133, 0.6939, 0.0723], ["O", 0.4928, 0.552, 0.4515], ["Zr", 0.4858, 0.2149, 0.852], ["O", 0.4617, 0.0384, 0.0925], ["O", 0.6195, 0.2159, 0.0062], ["Zr", 0.7845, 0.7507, 0.8645], ["O", 0.9472, 0.9541, 0.1463], ["O", 0.8527, 0.6541, 0.0425], ["O", 0.0106, 0.2121, 0.3204], ["O", 0.2928, 0.8088, 0.6314], ["O", 0.8419, 0.1746, 0.8933], ["Zr", 0.8352, 0.0806, 0.0503], ["Zr", 0.556, 0.9057, 0.9964], ["Zr", 0.7208, 0.9791, 0.6313], ["O", 0.4016, 0.3699, 0.9308], ["O", 0.1493, 0.697, 0.8214], ["O", 0.8393, 0.351, 0.7376], ["O", 0.0293, 0.042, 0.8281], ["O", 0.2222, 0.3005, 0.1153], ["O", 0.0439, 0.9307, 0.3821], ["O", 0.7348, 0.9309, 0.9636], ["O", 0.7472, 0.4951, 0.289], ["O", 0.3051, 0.8568, 0.3845], ["O", 0.0134, 0.4229, 0.4336], ["Zr", 0.6962, 0.2811, 0.6015], ["Zr", 0.2326, 0.3499, 0.8151], ["Y", 0.8939, 0.4966, 0.6025], ["Zr", 0.93, 0.7812, 0.4533], ["O", 0.5754, 0.767, 0.4105], ["O", 0.4616, 0.3183, 0.2207], ["O", 0.0819, 0.1083, 0.5834], ["O", 0.8444, 0.2749, 0.1174], ["O", 0.4735, 0.5702, 0.6883], ["O", 0.2, 0.9093, 0.9018], ["Zr", 0.863, 0.3451, 0.3048], ["Zr", 0.1857, 0.6622, 0.6333], ["O", 0.3818, 0.5992, 0.9806], ["O", 0.958, 0.8072, 0.9406], ["Zr", 0.1116, 0.5452, 0.3422], ["O", 0.2641, 0.5888, 0.4732], ["Zr", 0.7614, 0.3424, 0.9204], ["Zr", 0.5814, 0.4265, 0.3374], ["O", 0.0364, 0.6284, 0.526], ["O", 0.3359, 0.0346, 0.6098], ["O", 0.3461, 0.8051, 0.1468], ["O", 0.6503, 0.4839, 0.9797]]}, "run_times": ["r²SCAN and HSE06 on the channel's crystal in our DFT code (8 atoms): 41 s on 16 vCPUs (AMD EPYC).", "melt, quench and vibrations of the glass with PET-MAD, 6 runs (103 atoms): 875 to 2,463 s each on 4 vCPUs (AMD EPYC, Intel Xeon).", "r²SCAN relaxation of the glass in our DFT code, 6 runs (103 atoms): 186 to 377 s each on 16 vCPUs (AMD EPYC).", "levels of the glass in our DFT code, once with HSE06 and twice with dielectric-dependent PBE0, 6 runs (103 atoms): 260 to 349 s each on 16 vCPUs (AMD EPYC, Intel Xeon).", "melt and quench of the insulator on the channel with PET-MAD, 10 runs (224 atoms): 934 to 1,354 s each on 16 vCPUs (AMD EPYC, Intel Xeon).", "r²SCAN relaxation of the stack in our DFT code, 10 runs (224 atoms): 198 to 638 s each on 16 vCPUs (AMD EPYC, Intel Xeon)."]}